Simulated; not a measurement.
{"formula": "Sr2TiO4", "space_group": "I4/mmm", "property": "point defect", "of": {"defect": "Pr on Sr's site"}, "method": {"name": "HSE06 supercell at one k-point, with the atoms held where r²SCAN left them after a search in PBEsol, and corrected for its size, with the 4f electrons of Pr held in the core, as many as Pr³⁺ has", "program": "VASP 6.6.1, with our DFT code for the band gap and the permittivities, and pydefect 0.10.1 for the correction", "known_error": "This sort of defect wasn't checked systematically, but donors' levels deeper than 0.1 eV were 0.3 eV from measured ones on average, and anion vacancies' 0.5 eV; any level at which the 4f shell of Pr gains or loses an electron is missing, and so is any charge that needs one."}, "notes": ["Charges from +1 to −1 were calculated, in a supercell of 63 atoms whose images lie 10.4 Å apart. There, at one mean-value k-point, away from Γ, VASP relaxed eight defect structures with PBEsol, and then, with r²SCAN, the best at each charge that the defect held. A relaxation stops, often at its first step in the second functional, once it is predicted to gain under 4 meV more in the first or 8 meV in the second, and that gain is counted. One that runs out of steps may have up to 50 meV left. The size correction (after Kumagai and Oba) uses a static permittivity of 19 to 80 by axis.", "Only the nearest neighbours are listed, so longer bonds may be left out.", "A shallow level's depth isn't the hybrid's own, since the model takes its mass and permittivity from the study in r²SCAN. In such a compound of Ti, HSE06's gap may be too wide as well as too narrow, and the levels' depths err with it.", "The remaining notes are on the crystal's structure and ground state.", "The gap in r²SCAN is typically 20 to 30% too narrow, by our tests."], "caution": "Some of these results are doubtful; see the notes after them.", "values": {"host_band_gap_eV": 3.52, "stable_charges": [1, 0], "transition_levels": [{"charges": "+1/0", "above_valence_band_eV": 3.52, "below_conduction_band_eV": 0.0, "kind": "shallow donor"}]}, "structure": {"cell": {"a": 3.889, "c": 12.584}, "sites": [["Sr", "4e", 0, 0, 0.3547], ["Ti", "2a", 0, 0, 0], ["O", "4c", 0, 0.5, 0], ["O", "4e", 0, 0, 0.1579]], "relaxed_in": "r²SCAN", "starting_structure": "a measured one from the Crystallography Open Database"}, "ground_state": {"method": "r²SCAN", "program": "our DFT code", "energy_above_hull_meV_per_atom": 0, "magnetic_order": "none"}, "notes_on_the_results": {"notes": ["VASP then ran HSE06 on two of the defect's structures and on the perfect cell, with the atoms held. Those are the states that were stable in r²SCAN or might become so, and the hybrid hasn't tested any other charge. The valence-band top is the perfect cell's highest level, moved by r²SCAN's step from its k-point to the true top, and the gap of 3.5 eV is HSE06's by our DFT code.", "As the Fermi level rises through the gap, the defect's charge goes from +1 to 0. (+1/0) is shallow: no deeper state of its electron was found, and a hydrogen-like model with a calculated band mass of 0.66 free-electron masses binds it by under 0.01 eV. No negative state was found to be stable in the gap.", "Counting from the valence-band top, the study from r²SCAN's energies, in the same gap, has (+1/0) shallow, under 0.01 eV from the conduction-band bottom by a hydrogen-like model.", "At a charge of +1, it has 9 O at 2.39 to 2.65 Å, where Sr had 9 O at 2.48 to 2.75 Å.", "In HSE06 some of the charge is in a band at a charge of 0, so that state is left out.", "The 4f electrons of Pr are held in the core, so any band edge, level or trapping that they would bring is left out. At a charge of −1 the extra electrons spread widely from each of the search's usual starting structures that settled in PBEsol, whose conduction band lies too low. So four distorted starting structures were relaxed again at a k-point where that band lies 0.34 eV higher. None gave a settled structure with those electrons localised in the gap. A DX centre isn't ruled out.", "These further numbers aren't settled. A state at a charge of 0 isn't counted, since some of the charge is in a band. If it is counted, then by HSE06's own states, at +1 and 0, (+1/0) lies 0.18 eV inside the conduction band. The energy of so spread an electron depends on the cell. At its one k-point, the perfect crystal's lowest empty level lies 0.42 eV above the conduction-band bottom, and the electron gains up to 0.15 eV by exchange with itself.", "The remaining notes are on the crystal's structure and ground state.", "Learned potentials relaxed some other structures of this formula and put them higher, and DFT didn't calculate them, so one may still be lower."]}, "run_times": {"this_property": ["Our DFT code, r²SCAN single point (7 atoms, 100 k-points): 4 s on 4 vCPUs (Intel Xeon 6975P-C).", "Our DFT code, HSE06 single point with band energies (7 atoms, 147 k-points, bands at 4 k-points): 29 s on 16 vCPUs (AMD EPYC).", "Our DFT code, r²SCAN single point with band energies (7 atoms, 243 k-points, bands at 4 k-points): 5 s on 4 vCPUs (AMD EPYC).", "Our DFT code, r²SCAN DFPT Γ-point phonons, permittivity and Born charges with their ground state (7 atoms, 147 k-points, further k-points of its own for the field's response): 22 s on 4 vCPUs (Intel Xeon 6975P-C).", "pydefect, finite-size charge corrections, 9 runs: 2 to 3 s each on 4 vCPUs (AMD EPYC), summing to 20 s.", "Its runs, timed or not, include those on the perfect crystal, and the semilocal search for the defect's structures."]}}